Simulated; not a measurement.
{"formula": "LaPtCuSn2", "space_group": "P4/nmm", "property": "relaxed structure and formation energy", "method": {"name": "r²SCAN", "program": "our DFT code", "known_error": "On alloys and other crystals with few anions or none in our tests, it missed measured formation enthalpies by 0.05 eV per atom and volumes by 1.5% on average. Its competing phases and elements may have used any of our builds. Put on one zero, their energies agreed within 0.13 meV per atom in nine of ten, but about one magnetic run in fifty ended in another state."}, "notes": ["A learned potential took the relaxation's first steps, and DFT finished it. No distortion of lower symmetry was looked for, except any that an order of spins or orbitals brings, so the crystal may be unstable against one.", "The values with spin–orbit coupling rest on a further run, with no atom moved. All the others leave it out. In our tests on six compounds, our DFT code and VASP differed by 0.01 eV per atom on average in the coupling's effect on the formation energy.", "The hull is built from a list of measured and predicted phases of these elements, in the same method. Most of those were relaxed by a learned potential and then loosely by DFT, which in a few left the potential's cell as it was.", "In our tests the cohesive energies of 22 transition metals missed by 0.4 eV per atom on average, and a compound carries its elements' errors in proportion.", "The states at the Fermi level are averaged over about 0.1 eV.", "A label such as Sn1 counts that element's sites, in the structure's order.", "The formation energy is relative to double hcp La, fcc Pt, fcc Cu and grey Sn.", "r²SCAN puts grey tin, the reference for Sn, about 0.1 eV per atom too far below white tin, the metal (against the real difference in Mehl et al., arXiv:2010.07168). So a metal's formation energy can be about 0.1 eV too high for each Sn atom, as our fit to measured intermetallics also finds, with a wide scatter. That changes its energy above the hull only where elemental Sn is a competing phase."], "values": {"formation_energy_eV_per_atom": -0.768, "energy_above_hull_meV_per_atom": 1, "cohesive_energy_eV_per_atom": 4.77, "band_gap_eV": 0.0, "states_at_fermi_level_per_eV_per_atom": 0.39, "unenhanced_sommerfeld_coefficient_mJ_per_K2_per_mol_of_atoms": 0.92, "density_g_per_cm3": 9.51, "volume_Å3_per_atom": 22.16, "magnetic_order": "none", "formation_energy_with_spin_orbit_eV_per_atom": -0.758, "band_gap_with_spin_orbit_eV": 0.0, "states_at_fermi_level_with_spin_orbit_per_eV_per_atom": 0.39, "dimensions_of_bonding": 3, "is_polar": false, "nearest_neighbours_Å": {"Cu–Sn": 2.63, "Pt–Sn": 2.64, "La–Sn": 3.44}, "neighbours": {"La": "8 Sn (4 at 3.44 and 4 at 3.62 Å), 4 Cu at 3.44 Å and 4 Pt at 3.48 Å [1 more Sn at 3.93 Å]", "Pt": "5 Sn (1 at 2.64 and 4 at 2.68 Å) and 4 La at 3.48 Å", "Cu": "4 Sn at 2.63 Å, 4 Cu at 3.20 Å and 4 La at 3.44 Å", "Sn1": "4 Pt at 2.68 Å, 4 Sn at 3.20 Å and 4 La at 3.62 Å [distorted cuboctahedron]", "Sn2": "4 Cu at 2.63 Å, 1 Pt at 2.64 Å and 4 La at 3.44 Å [1 more La at 3.93 Å]"}, "lowest_mixture_of_other_formulas": [{"formula": "La3Pt4Sn6", "space_group": "P2_1/m", "share_of_atoms": 0.65, "formation_energy_eV_per_atom": -0.992, "structure_is_by_analogy": true}, {"formula": "LaCu2Sn2", "space_group": "P4/nmm", "share_of_atoms": 0.25, "formation_energy_eV_per_atom": -0.501, "structure_is_from": "the Materials Project"}, {"formula": "Cu", "share_of_atoms": 0.1}], "energy_above_that_mixture_meV_per_atom": 1}, "structure": {"origin_choice": 2, "cell": {"a": 4.522, "c": 10.839}, "sites": [["La", "2c", 0.25, 0.25, 0.2395], ["Pt", "2c", 0.25, 0.25, 0.633], ["Cu", "2a", 0.75, 0.25, 0], ["Sn", "2b", 0.75, 0.25, 0.5], ["Sn", "2c", 0.25, 0.25, 0.8769]], "relaxed_in": "r²SCAN", "before_relaxation": {"source": "a calculated one from the Open Quantum Materials Database", "space_group": "P4/nmm", "origin_choice": 2, "cell": {"a": 4.533, "c": 10.969}, "sites": [["La", "2c", 0.25, 0.25, 0.2383], ["Pt", "2c", 0.25, 0.25, 0.6355], ["Cu", "2a", 0.75, 0.25, 0], ["Sn", "2b", 0.75, 0.25, 0.5], ["Sn", "2c", 0.25, 0.25, 0.8771]]}}, "notes_on_the_results": {"notes": ["Another structure of this formula, one from OQMD in space group P2_1/m, is level with the crystal, and has nearly the same volume.", "No lower state came from starting with parallel or opposed spins."]}, "run_times": {"relaxation_and_ground_state": ["The learned potential PET-MAD, first guess at the structure, which DFT may not use (10 atoms): 13 s on 4 vCPUs (Intel Xeon).", "Our DFT code, r²SCAN single point, 9 runs: from 15 s (10 atoms, 144 k-points, light settings) to 64 s (20 atoms, 72 k-points, spin-polarised, light settings) on 4 vCPUs (Intel Xeon), summing to 5.4 min.", "Our DFT code, r²SCAN single point, 2 runs (20 atoms, 72 k-points, spin-polarised, light settings): 11 to 14 s each on 16 vCPUs (AMD EPYC).", "Our DFT code, r²SCAN relaxation (10 atoms, 192 k-points, 5 steps): 8 s on 16 vCPUs (AMD EPYC).", "Our DFT code, r²SCAN single point with band energies (10 atoms, 196 k-points, bands at 121 k-points): 8 s on 16 vCPUs (AMD EPYC).", "Our DFT code, r²SCAN single point with density of states (10 atoms, 147 k-points, 1,176-point k-mesh for the density of states): 7 s on 16 vCPUs (AMD EPYC).", "Our DFT code, r²SCAN+SOC single point with density of states (10 atoms, 147 k-points, 1,176-point k-mesh for the density of states): 25 s on 16 vCPUs (AMD EPYC).", "Together these used 42 vCPU-minutes."]}}